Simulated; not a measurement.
{"material": "amorphous Ti₇₉La₁₃Nb₈ oxide", "nominal_atomic_percent": {"La": 4.37, "Nb": 2.69, "O": 66.39, "Ti": 26.55}, "how_its_cells_were_made": "The learned potential PET-MAD-S 1.6 cooled 6 melts of about 100 atoms (starting temperature 2800 to 3300 K) at 61 to 73 K/ps, with its pressure corrected to DFT's, to 45% of their starting temperature, and then to 300 K in a few ps. VASP, in r²SCAN+rVV10 without spin, then relaxed each glass's atoms and volume at 0 K. Springs kept the hot anions from pairing. So fast a quench leaves more disorder than a real glass has, and the composition may really crystallise or unmix.", "cell": "Number 2 of 6. One cell's values scatter about the glass's.", "atoms_in_the_cell": {"La": 4, "Nb": 2, "O": 65, "Ti": 27}, "structure": {"method": "A learned potential's quench, last relaxed in r²SCAN+rVV10 by our DFT code.", "cubic_cell_side_angstrom": 10.437, "positions_angstrom": {"La": [[5.9, 9.76, 3.41], [3.43, 3.03, 9.76], [6.99, 8.02, 6.83], [7.55, 3.05, 8.85]], "Nb": [[0.77, 1.39, 1.72], [4.94, 0.25, 8.62]], "O": [[0.55, 5.13, 1.24], [0.82, 9.07, 3.84], [7.91, 1.16, 3.38], [6.02, 7.42, 3.25], [9.18, 1.59, 5.61], [4.09, 3.28, 1.64], [10.32, 3.79, 4.91], [4.39, 2.79, 5.47], [4.92, 7.24, 7.7], [6.05, 4.61, 7.37], [1.8, 6.09, 3.26], [5.62, 1.82, 9.29], [9.45, 3.0, 2.15], [2.8, 5.68, 0.53], [2.22, 0.46, 2.28], [5.46, 5.46, 4.99], [9.06, 4.93, 7.21], [2.9, 9.69, 5.65], [2.41, 8.1, 0.06], [3.52, 0.47, 10.06], [4.2, 5.82, 2.49], [2.56, 3.6, 3.64], [9.61, 10.42, 1.87], [6.93, 10.24, 1.2], [10.36, 1.97, 7.99], [3.41, 8.32, 3.16], [5.19, 6.92, 10.43], [8.82, 4.63, 10.11], [8.82, 8.46, 3.25], [9.97, 9.6, 5.79], [6.85, 2.43, 6.55], [8.17, 0.46, 7.94], [0.11, 6.78, 5.41], [7.68, 7.66, 1.22], [5.74, 3.35, 3.48], [7.34, 5.21, 2.07], [8.99, 1.64, 10.31], [5.58, 4.4, 10.13], [9.47, 5.86, 3.14], [0.88, 5.82, 8.85], [0.73, 9.66, 8.29], [7.87, 3.96, 4.74], [0.47, 7.8, 1.67], [1.89, 7.57, 7.34], [0.12, 1.28, 3.62], [7.52, 9.81, 5.16], [5.0, 8.21, 5.32], [4.07, 0.76, 3.95], [3.56, 5.07, 8.38], [6.92, 2.68, 1.12], [9.72, 7.08, 10.24], [7.27, 6.46, 8.79], [7.88, 6.6, 5.07], [3.46, 9.35, 8.18], [1.83, 1.58, 5.69], [3.46, 1.6, 7.79], [0.9, 0.47, 10.39], [4.85, 8.91, 1.25], [9.27, 7.64, 7.64], [6.18, 9.28, 9.05], [5.41, 0.2, 6.74], [8.99, 9.45, 9.96], [1.64, 2.94, 1.11], [3.17, 6.45, 5.73], [1.52, 4.04, 6.92]], "Ti": [[9.26, 5.34, 5.47], [0.26, 8.38, 6.88], [9.06, 6.1, 8.81], [0.52, 2.57, 6.38], [3.63, 8.13, 6.66], [6.02, 3.81, 5.51], [9.04, 2.69, 4.05], [8.03, 1.17, 1.43], [4.05, 2.61, 3.5], [5.41, 5.68, 8.68], [3.88, 7.24, 1.22], [1.1, 6.57, 0.1], [7.7, 6.83, 3.19], [4.39, 6.67, 4.28], [2.17, 5.61, 7.37], [5.9, 4.05, 1.59], [0.42, 7.17, 3.5], [7.61, 0.83, 6.32], [9.3, 8.61, 1.09], [9.46, 10.15, 4.09], [9.18, 4.7, 1.47], [6.3, 8.47, 0.26], [3.57, 1.15, 6.08], [2.53, 9.73, 3.79], [2.33, 4.66, 2.16], [9.81, 0.44, 9.07], [2.23, 9.7, 9.56]]}}, "density": {"method": "The volume that VASP's r²SCAN+rVV10 gave after the learned potential's quench.", "known_error": "It was 4% from the measured density (root mean square) in 45 oxide glasses and dense films.", "g_per_cm3": 4.49}, "thermal_conductivity": {"method": "Calculated by the harmonic theory of Allen and Feldman, in r²SCAN+rVV10 without spin, by our plane-wave PAW DFT code. That relaxed the cell's atoms again at its volume, to 0.003 eV/Å, and found its force constants by perturbation theory, at 500 eV and Γ. They were interpolated to 4×4×4 wavevectors, with the long-ranged forces of the Born charges. A mode's diffusivity sums its couplings to the others by the heat flux, and we gave that sum's delta function a Gaussian's standard deviation of 1.2 meV, which is four spacings of the lower half of the modes. The modes have Bose–Einstein statistics, and the structure is frozen at every temperature. Anharmonicity, the long free paths of sound waves, any electrons' heat and a film's interfaces are left out.", "known_error": "It usually reads low, and it failed its check on films. For about 55 bulk oxide glasses at room temperature, it gave a median 0.8 of the measured value, and 0.65 to 1.1 for eight in ten. About a quarter of those were measured as diffusivities, which we multiplied by our own heat capacities. For 19 oxide and nitride films the median was 0.8 too, but that range was 0.5 to 1.6, and it predicted the changes between one laboratory's films no better than assuming none. In–Zn and In–Ga–Zn oxides read 0.45 to 0.75, and no oxide of Hf or Zr could be checked. Other temperatures are nearly unchecked, and the cold values can be much lower still, as Si₃N₄'s was at 100 K.", "at_300_k_w_per_m_k": 1.17, "along_x_y_and_z_at_300_k_w_per_m_k": [1.1, 1.21, 1.2], "by_temperature_w_per_m_k": {"100 K": 0.525, "150 K": 0.769, "200 K": 0.948, "250 K": 1.08, "300 K": 1.17, "400 K": 1.29, "500 K": 1.35, "600 K": 1.39}}, "dielectric_response": {"method": "Perturbation theory in r²SCAN+rVV10 by our DFT code, on a shifted 2×2×2 mesh, with the ions' part from the harmonic modes at Γ. One soft mode can dominate that part in a cell.", "known_error": "These weren't themselves checked against measurements. In 356 oxide cells both constants were a median 2% above those of a method in VASP, whose static constant erred by about 25% against measured oxides. That one was 1.6 to 1.8 times too high for five of nine films with much La or Zr, and only 0.4 to 0.6 of the four highest measured constants, those of Nb₂O₅, SrTa₂O₆, LaLuO₃ and a bismuth borate.", "electronic_dielectric_constant": 5.58, "static_dielectric_constant": 37.4, "mean_born_charges_e": {"La": 4.51, "Nb": 6.04, "O": -2.7, "Ti": 5.39}}, "run_times": ["r²SCAN+rVV10 relaxation, perturbation theory with a field and Allen–Feldman sums in our DFT code (98 atoms): 495 s on 16 vCPUs (AMD EPYC)."]}